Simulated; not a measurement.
{"formula": "CsRb2MoCl6", "space_group": "Pmmn", "property": "relaxed structure and formation energy", "method": {"name": "r²SCAN+U+rVV10 (U = 2.7 eV on Mo)", "program": "dft", "known_error": "On oxides and halides with a U in our tests, it missed measured formation enthalpies by 0.03 eV per atom and volumes by 2% on average. Its competing phases and elements may have used any of our builds. Put on one zero, their energies agreed within 0.13 meV per atom in nine of ten, but about one magnetic run in fifty ended in another state."}, "notes": ["A learned potential took the relaxation's first steps, and DFT finished it. No distortion of lower symmetry was looked for, except any that an order of spins or orbitals brings, so the crystal may be unstable against one.", "The hull is built from a list of measured and predicted phases of these elements, in the same method. Most of those were relaxed by a learned potential and then loosely by DFT, which in a few left the potential's cell as it was.", "The energies of the metals with a U, and of O₂, F₂ and Cl₂, each have a shift that is fitted to measured formation enthalpies.", "A label such as Cl1 counts that element's sites, in the structure's order.", "The formation energy is relative to bcc Cs, bcc Rb, Mo's fitted energy and Cl₂'s fitted energy.", "Our list of phases has no other structure of this formula, so none was compared.", "r²SCAN+U+rVV10 can choose the wrong magnetic order, or give one to a crystal that really has none."], "caution": "Some of these results are doubtful; see the notes after them.", "structure": {"origin_choice": 2, "cell": {"a": 7.146, "b": 10.921, "c": 9.207}, "sites": [["Cs", "2a", 0.25, 0.25, 0.1653], ["Rb", "4e", 0.25, 0.0443, 0.6612], ["Mo", "2b", 0.25, 0.75, 0.326], ["Cl", "4e", 0.25, 0.5239, 0.3217], ["Cl", "4f", 0.5017, 0.25, 0.8595], ["Cl", "4f", 0.5124, 0.25, 0.4772]], "relaxed_in": "r²SCAN+U+rVV10 (U = 2.7 eV on Mo)", "before_relaxation": {"source": "a calculated one from the Alexandria database", "space_group": "Pmmn", "origin_choice": 2, "cell": {"a": 7.328, "b": 11.229, "c": 9.228}, "sites": [["Cs", "2a", 0.25, 0.25, 0.1707], ["Rb", "4e", 0.25, 0.0498, 0.6604], ["Mo", "2b", 0.25, 0.75, 0.3205], ["Cl", "4e", 0.25, 0.5298, 0.3171], ["Cl", "4f", 0.5074, 0.25, 0.8635], ["Cl", "4f", 0.5181, 0.25, 0.4834]]}}, "values": {"formation_energy_eV_per_atom": -1.89, "energy_above_hull_meV_per_atom": 41, "band_gap_eV": 3.77, "gap_is_direct": true, "least_direct_gap_eV": 3.77, "density_g_per_cm3": 2.83, "volume_Å3_per_atom": 35.93, "magnetic_order": "antiferromagnetic", "kind_of_order_is_decided_in_this_method": true, "net_moment_μB_per_formula_unit": 0.0, "dimensions_of_bonding": 3, "is_polar": false, "nearest_neighbours_Å": {"Mo–Cl": 2.46, "Rb–Cl": 3.21, "Cs–Cl": 3.32}, "neighbours": {"Cs": "6 Cl (2 at 3.32, 2 at 3.34 and 2 at 3.43 Å)", "Rb": "9 Cl at 3.21 to 3.85 Å", "Mo": "6 Cl (2 at 2.46, 2 at 2.47 and 2 at 2.48 Å) [MoCl₆ octahedron]", "Cl1": "1 Mo at 2.47 Å, 3 Rb (1 at 3.21 and 2 at 3.58 Å) and 1 Cs at 3.32 Å", "Cl2": "1 Mo at 2.46 Å, 1 Cs at 3.34 Å and 2 Rb at 3.41 Å", "Cl3": "1 Mo at 2.48 Å, 4 Rb (2 at 3.38 and 2 at 3.85 Å) and 1 Cs at 3.43 Å"}, "lowest_mixture_of_other_formulas": [{"formula": "Cs3Mo2Cl9", "space_group": "P6_3/mmc", "share_of_atoms": 0.467, "formation_energy_eV_per_atom": -1.822, "structure_is_from": "the Materials Project"}, {"formula": "RbCl", "space_group": "Pm-3m", "share_of_atoms": 0.3, "formation_energy_eV_per_atom": -2.226, "structure_is_from": "the Materials Project"}, {"formula": "Rb3Mo2Cl9", "space_group": "P6_3/mmc", "share_of_atoms": 0.233, "formation_energy_eV_per_atom": -1.771, "structure_is_from": "the Materials Project"}], "energy_above_that_mixture_meV_per_atom": 41}, "notes_on_the_results": {"notes": ["The RbCl in the mixture lies 5 meV per atom below its usual form, which is in space group Fm-3m (COD 9009736).", "The spins lie 7.1 Å or more apart and hardly couple, so they would be paramagnetic at all but the lowest temperatures.", "Occupations of the d shells' natural orbitals, out of 1 for each spin, with U = 2.7 eV on Mo: Mo, majority 0.99 × 3, 0.35 × 2 and minority 0.28 × 2, 0.10 × 3.", "The band gap is direct, at the zone-boundary point k = (0.5, 0, 0.5). The valence bands are as high at the zone-boundary point k = (0.5, 0.5, 0.5), to within 0.01 eV. Here k is in the reciprocal axes of the conventional cell.", "The gap in r²SCAN+U+rVV10 may be too narrow, but a U on Mo or W can also open a gap in a crystal that is really a metal."]}, "run_times": {"relaxation_and_ground_state": ["The learned potential PET-MAD, first guess at the structure, which DFT may not use (20 atoms): 13 s on 4 vCPUs (AMD EPYC).", "r²SCAN+U+rVV10 single point, 5 runs (20 atoms): from 14 s (12 k-points, light settings) to 29 s (12 k-points, spin-polarised, light settings) on 4 vCPUs, summing to 1.9 min.", "r²SCAN+U+rVV10 single point, 5 runs (spin-polarised, light settings): from 12 s (40 atoms, 6 k-points) to 22 s (40 atoms, 8 k-points) on 16 vCPUs (Intel Xeon), summing to 79 s.", "r²SCAN+U+rVV10 relaxation, 3 runs (20 atoms, spin-polarised): from 32 s to 44 s (both of those: 60 k-points, 2 steps) on 16 vCPUs (Intel Xeon), summing to 1.9 min.", "r²SCAN+U+rVV10 single point with band energies, 2 runs (20 atoms, 60 k-points, spin-polarised): 41 s (bands at 9 k-points) and 73 s (bands at 42 k-points) on 16 vCPUs (Intel Xeon).", "Together these used 91 vCPU-minutes."]}}